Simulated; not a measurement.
{"formula": "Sr2NF", "space_group": "Fd-3m", "property": "spin–orbit splittings at the band edges", "method": {"name": "r²SCAN with spin–orbit coupling", "program": "dft", "known_error": "In our tests on 11 semiconductors with no atom heavier than tellurium, r²SCAN's split-off energies were typically 5% under the measured ones (in Carrier and Wei, arXiv:cond-mat/0403409), while its gaps are usually too narrow, and its spin splittings have had only one test against measurement (Sakano et al., arXiv:1205.3005)."}, "notes": ["The bands, and so the gap, were made self-consistent with spin–orbit coupling, with no atom moved.", "The crystal has an inversion, which with time reversal keeps every level twofold, so no band's spins are split.", "The remaining notes are on the crystal's structure and ground state.", "The gap in r²SCAN is typically 20 to 30% too narrow, by our tests."], "structure": {"origin_choice": 2, "cell": {"a": 10.643}, "sites": [["Sr", "32e", 0.2411, 0.2411, 0.2411], ["N", "16c", 0, 0, 0], ["F", "16d", 0.5, 0.5, 0.5]], "relaxed_in": "r²SCAN", "starting_structure": "a calculated one from the Open Quantum Materials Database"}, "values": {"r²SCAN_gap_without_the_coupling_eV": 1.75, "r²SCAN_gap_with_the_coupling_eV": 1.75, "valence_top_at": "Γ", "conduction_bottom_at": "Γ", "valence_spin_splitting_meV": 0, "valence_spin_splitting_coefficient_α_eV_Å": 0, "conduction_spin_splitting_meV": 0, "conduction_spin_splitting_coefficient_α_eV_Å": 0}, "ground_state": {"method": "r²SCAN", "program": "dft", "energy_above_hull_meV_per_atom": 0, "magnetic_order": "none"}, "notes_on_the_results": {"notes": ["Without the coupling, neither edge is a threefold level that lies clear of the other bands, so no split-off energy is given."]}, "run_times": {"this_property": ["r²SCAN+SOC single point with band energies (16 atoms, 3×3×3 k-mesh, with a search for the band edges): 1.7 min on 16 vCPUs (Intel Xeon)."]}}